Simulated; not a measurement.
{"formula": "LaMoO4", "space_group": "Cmcm", "property": "electronic permittivity and Born charges", "method": {"name": "HSE06 perturbation theory, with the ions held, on the structure from r²SCAN+U (U = 2.7 eV on Mo), in its magnetic order and averaged over that order's domains", "program": "dft", "known_error": "In our tests of HSE06 on 15 magnetic insulators, beside four in which it gave no value or didn't finish, the electronic permittivity was typically 6% from the measured one, and no crystal's mean error was much over 10%, except in two compounds of Eu, whose values were 20 and 51% too high, but no tested crystal had a moment on a 4d or 5d metal."}, "notes": ["The indices and the reflectance, at normal incidence, hold well below the gap and above the vibrations, and the polarisability is by Clausius and Mossotti's relation. A single permittivity is a mean over directions, and the single index and the reflectance follow from the mean electronic permittivity. The principal indices are listed lowest first, and the birefringence is their spread.", "Tensors have x along a and y in the plane of a and b, and a Born tensor is that of the atom at its site's listed position, with a row for each direction of the field. An element's sites are numbered in the structure's order.", "The structure's stability wasn't tested in HSE06.", "The remaining notes are on the crystal's structure and ground state.", "The gap in r²SCAN+U may be too narrow, but a U on Mo or W can also open a gap in a crystal that is really a metal.", "r²SCAN+U can choose the wrong magnetic order, or give one to a crystal that really has none.", "A U can give moments to a compound with one d electron that really has none, as it does the metal SrVO₃, and VO₂, whose ions really pair."], "caution": "The crystal's structure or ground state is in some doubt; see the notes after the results.", "values": {"electronic_permittivity": 4.19, "refractive_index": 2.05, "principal_refractive_indices": [1.978, 1.988, 2.167], "birefringence": 0.189, "reflectance_below_the_gap": 0.118, "electronic_polarisability_Å3_per_formula_unit": 11.3, "electronic_permittivity_tensor": [[4.7, 0, 0], [0, 3.95, 0], [0, 0, 3.91]], "born_charges_e": [{"site": "La", "mean": 4.31, "tensor": [[4.52, 0, 0], [0, 4.52, 0.5], [0, -1.26, 3.89]]}, {"site": "Mo", "mean": 5.22, "tensor": [[6.3, 0, 0], [0, 4.42, 0], [0, 0, 4.95]]}, {"site": "O1", "mean": -2.19, "tensor": [[-0.82, 0, 0], [0, -4.07, 0], [0, 0, -1.7]]}, {"site": "O2", "mean": -2.6, "tensor": [[-5.06, 0, 0], [0, -1.32, 0], [0, 0, -1.41]]}, {"site": "O3", "mean": -2.37, "tensor": [[-2.47, 0, 0], [0, -1.78, 0.83], [0, 1.47, -2.87]]}]}, "structure": {"cell": {"a": 3.953, "b": 10.797, "c": 8.573}, "sites": [["La", "4a", 0, 0, 0], ["Mo", "4c", 0, 0.2988, 0.25], ["O", "4c", 0, 0.134, 0.25], ["O", "4c", 0, 0.8479, 0.25], ["O", "8f", 0, 0.3808, 0.0564]], "relaxed_in": "r²SCAN+U (U = 2.7 eV on Mo)", "starting_structure": "a calculated one from the Alexandria database"}, "ground_state": {"method": "r²SCAN+U", "program": "dft", "energy_above_hull_meV_per_atom": 54, "magnetic_order": "antiferromagnetic"}, "notes_on_the_results": {"notes": ["The remaining notes are on the crystal's structure and ground state.", "The crystal's relaxation began in space group P2_1/c with 24 atoms in the primitive cell, and ended within 0.03 Å of the higher symmetry of space group Cmcm.", "Another structure of this formula, one from Alexandria in space group C2/c, lies 44 meV per atom below the crystal."]}, "run_times": {"this_property": ["HSE06 single point (24 atoms, 12 k-points, spin-polarised): 7.9 min on 16 vCPUs (Intel Xeon).", "HSE06 DFPT permittivity and Born charges with their ground state (24 atoms, 12 k-points, further k-points of its own for the field's response, spin-polarised): 8.5 min on 32 vCPUs (Intel Xeon).", "Together these used 6.6 vCPU-hours."]}}